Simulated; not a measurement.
{"formula": "RbAgBiF5", "space_group": "C2/c", "property": "orbital make-up of the electronic states", "method": {"name": "r²SCAN, with Löwdin's projections of the states", "program": "our DFT code", "known_error": "In our tests on 61 crystals, our DFT code and VASP agreed within 0.05 eV on a centre and 1 point on a share nine times in ten, but another choice of orbitals often changes a share by 10 to 60% of itself, and typically moves a centre by 0.1 eV, or by 0.3 for an early metal's d and 0.7 for a metal's p."}, "notes": ["Our DFT code projects the states on free atoms' orbitals, made orthogonal by Löwdin's method, and our own script averages over energy, so counts and shares are approximate.", "A shell's centre is the mean energy of the middle 80% of its filled states, over all its element's atoms, and its marks are the means around their 10% and 90% points. Its count includes its share of the bonds, so a formally empty shell has one too.", "What a shell has below the lowest energy that is counted, as in the 2s bands of N, O and F, is left out, so its count can be short.", "Energies are from the valence-band top, and states are counted down to −12 eV, or −17 for Rb 4p and Bi 6s. A shell may have gaps between its marks, so its centre is a mean and needn't be a level. Weight in a distant band can pull a mark far out, and the centre too.", "The shares of the highest filled and the lowest empty state are means over any states that are degenerate with them. Those within 0.3 eV can differ, since a flatter band nearby can outweigh that state.", "These states are calculated without spin–orbit coupling, which would split Bi 6p and Rb 4p.", "The remaining notes are on the crystal's structure and ground state.", "r²SCAN puts Cu's and Ag's filled d levels too high, so such a compound's gap is typically 1 to 2 eV too narrow, and can close.", "With spin–orbit coupling a gap in r²SCAN is usually too narrow, so it needn't be nearer the real one than the gap without."], "caution": "Some of these results are doubtful; see the notes after them.", "values": {"filled_shells": {"Rb 4p": {"electrons_per_atom": 6.0, "centre_eV": -9.2, "lower_mark_eV": -9.3, "upper_mark_eV": -9.1}, "Ag 4d": {"electrons_per_atom": 9.9, "centre_eV": -1.04, "lower_mark_eV": -3.0, "upper_mark_eV": -0.4}, "Bi 6s": {"electrons_per_atom": 1.9, "centre_eV": -8.13, "lower_mark_eV": -10.2, "upper_mark_eV": -1.2}, "Bi 6p": {"electrons_per_atom": 1.0, "centre_eV": -5.01, "lower_mark_eV": -5.8, "upper_mark_eV": -3.4}, "F 2p": {"electrons_per_atom": 5.7, "centre_eV": -3.68, "lower_mark_eV": -5.1, "upper_mark_eV": -2.2}}, "shares_within_0.3_eV_of_the_valence_band_top_percent": {"Ag 4d": 60, "F 2p": 32, "Bi 6s": 6, "the rest": 2}, "shares_within_0.3_eV_of_the_conduction_band_bottom_percent": {"Bi 6p": 22, "F 2p": 9, "Bi 6s": 1, "the rest": 67}, "shares_of_the_highest_filled_state_percent": {"Ag 4d": 51, "F 2p": 38, "Bi 6s": 10, "the rest": 1}, "shares_of_the_lowest_empty_state_percent": {"Bi 6p": 24, "F 2p": 8, "the rest": 68}}, "structure": {"cell": {"a": 7.11, "b": 11.017, "c": 8.31, "beta": 103.07}, "sites": [["Rb", "4e", 0, 0.3483, 0.25], ["Ag", "4e", 0, 0.664, 0.25], ["Bi", "4a", 0, 0, 0], ["F", "4e", 0, 0.0879, 0.25], ["F", "8f", 0.1088, 0.1808, 0.6044], ["F", "8f", 0.1883, 0.4431, 0.9672]], "relaxed_in": "r²SCAN", "starting_structure": "a calculated one from the Alexandria database"}, "ground_state": {"method": "r²SCAN", "program": "our DFT code", "energy_above_hull_meV_per_atom": 92, "magnetic_order": "none"}, "notes_on_the_results": {"notes": ["The highest energy at which Rb 4p holds most of the states is −9.09 eV, and the next band begins 3.00 eV above that.", "The rest of the states lies in shells that aren't named, such as most elements' outer s, or in no orbital, as between the atoms. At the conduction-band bottom it is so large that the named shells are a poor description. Most metals' empty p shells aren't projected on, so their neighbours' counts and shares take in part of that weight."]}, "run_times": {"this_property": ["Our DFT code, r²SCAN single point with density of states (16 atoms, 75 k-points, 700-point k-mesh for the density of states): 69 s on 16 vCPUs (Intel Xeon)."]}}